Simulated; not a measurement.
{"formula": "Ba2MnTeSe2", "space_group": "Pnma", "property": "orbital make-up of the electronic states", "method": {"name": "r²SCAN+rVV10, with Löwdin's projections of the states", "program": "our DFT code", "known_error": "In our tests on 61 crystals, our DFT code and VASP agreed within 0.05 eV on a centre and 1 point on a share nine times in ten, but another choice of orbitals often changes a share by 10 to 60% of itself, and typically moves a centre by 0.1 eV, or by 0.3 for an early metal's d and 0.7 for a metal's p."}, "notes": ["Our DFT code projects the states on free atoms' orbitals, made orthogonal by Löwdin's method, and our own script averages over energy, so counts and shares are approximate.", "A shell's centre is the mean energy of the middle 80% of its filled states, over all its element's atoms, and its marks are the means around their 10% and 90% points. Its count includes its share of the bonds, so a formally empty shell has one too.", "Energies are from the valence-band top, and states are counted down to −12 eV, or −17 for Ba 5p, Te 5s, Te 5p and Se 4p. A shell may have gaps between its marks, so its centre is a mean and needn't be a level. Weight in a distant band can pull a mark far out, and the centre too.", "The shares of the highest filled and the lowest empty state are means over any states that are degenerate with them. Those within 0.3 eV can differ, since a flatter band nearby can outweigh that state.", "The rest of the states lies in shells that aren't named, such as most elements' outer s, or in no orbital, as between the atoms. Most metals' empty p shells aren't projected on, so their neighbours' counts and shares take in part of that weight.", "The empty d shell of Ba is projected on for the shares, and not for the counts.", "The d shell of Ba is wide enough to take in part of the neighbours' states, so its weight in the filled states can be too high.", "These states are calculated without spin–orbit coupling, which would split Ba 5p, Se 4p and Te 5p.", "The remaining notes are on the crystal's structure and ground state.", "Without a U, the gap in r²SCAN+rVV10 of a compound with moments on an open d shell can be several times too narrow.", "r²SCAN+rVV10 can choose the wrong magnetic order, or give one to a crystal that really has none."], "values": {"filled_shells": {"Ba 5p": {"electrons_per_atom": 6.0, "centre_eV": -12.85, "lower_mark_eV": -13.4, "upper_mark_eV": -11.9}, "Mn 3d": {"electrons_per_atom": 5.4, "centre_eV": -2.76, "lower_mark_eV": -3.5, "upper_mark_eV": -0.8}, "Te 5s": {"electrons_per_atom": 1.8, "centre_eV": -10.32, "lower_mark_eV": -11.0, "upper_mark_eV": -9.6}, "Te 5p": {"electrons_per_atom": 5.2, "centre_eV": -1.9, "lower_mark_eV": -3.6, "upper_mark_eV": -0.6}, "Se 4p": {"electrons_per_atom": 5.3, "centre_eV": -1.91, "lower_mark_eV": -3.4, "upper_mark_eV": -0.8}}, "shares_within_0.3_eV_of_the_valence_band_top_percent": {"Se 4p": 40, "Te 5p": 33, "Mn 3d": 18, "Ba 5d": 5, "the rest": 3}, "shares_within_0.3_eV_of_the_conduction_band_bottom_percent": {"Ba 5d": 52, "Mn 3d": 30, "Se 4p": 4, "the rest": 13}, "shares_of_the_highest_filled_state_percent": {"Te 5p": 40, "Se 4p": 38, "Mn 3d": 16, "Ba 5d": 3, "the rest": 3}, "shares_of_the_lowest_empty_state_percent": {"Ba 5d": 67, "Mn 3d": 19, "Se 4p": 3, "the rest": 12}}, "structure": {"cell": {"a": 9.248, "b": 4.597, "c": 18.074}, "sites": [["Ba", "4c", 0.0826, 0.25, 0.2122], ["Ba", "4c", 0.2274, 0.25, 0.9573], ["Mn", "4c", 0.1354, 0.25, 0.6371], ["Te", "4c", 0.0034, 0.25, 0.4016], ["Se", "4c", 0.1823, 0.25, 0.7734], ["Se", "4c", 0.3768, 0.25, 0.5733]], "relaxed_in": "r²SCAN+rVV10", "starting_structure": "a calculated one from the Materials Project"}, "ground_state": {"method": "r²SCAN+rVV10", "program": "our DFT code", "energy_above_hull_meV_per_atom": 0, "magnetic_order": "antiferromagnetic"}, "notes_on_the_results": {"notes": ["The highest energy at which Ba 5p holds most of the states is −12.56 eV, and the next band begins 0.35 eV above that."]}, "run_times": {"this_property": ["Our DFT code, r²SCAN+rVV10 single point with density of states, 2 runs (48 atoms, 3×3×3 k-mesh, 108-point k-mesh for the density of states, spin-polarised): 14 to 17 min each on 16 vCPUs (AMD EPYC).", "Of these, the runs added for the analysis of the shells (methods run: r²SCAN+rVV10) used 4.6 vCPU-hours.", "Of these, the runs added for the analysis of the band edges (methods run: r²SCAN+rVV10) used 3.7 vCPU-hours.", "A calculation may also rest on runs that weren't added for it."]}}